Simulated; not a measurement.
{"material": "amorphous Si₇₇Ge₁₈Al₅ oxide", "family": "silicate glasses and oxynitrides", "design": {"base": "Si", "second": "Al", "second_percent": 5, "third": "Ge", "third_percent": 18, "fourth": null, "fourth_percent": 0, "nitrogen": 0}, "nominal_atomic_percent": {"Al": 1.68, "Ge": 6.05, "O": 66.39, "Si": 25.88}, "method": "One cell of this glass, which learned potentials quenched from the melt and DFT then relaxed. One cell's values scatter about the glass's. Springs kept the hot anions from pairing. So fast a quench leaves more disorder than a real glass has, and the composition may really crystallise or unmix. VASP then calculated the cells in r²SCAN+rVV10 at one k-point, without spin. A cell counts as relaxed if no force is over 0.15 eV/Å. A learned potential proposes how the ions follow a strain or a field, and directions in which it slides are pinned. That can leave one cell's modulus a fifth too high. The moduli are Voigt's averages, an upper bound. Neighbours are counted within 1.32 times the cation's usual distance to its three nearest anions, and their means are over the cations. The mean bond length averages each kind of bond's median. The formation energy is from the elements' crystals and molecules, whose runs had their own cutoff and k-meshes, with no correction. The electrons' responses are plain r²SCAN's. The spectrum is of independent electrons on a finer mesh, with the empty bands raised by HSE06's shift. Tauc's line is fitted where α is 30,000 to 100,000 per cm, and no gap is given where it ends well below the cells' lowest transitions. The index is at 633 nm, from ε∞ in a finite field, with that spectrum's dispersion.", "check_against_measurements": {"summary": "Against measurements on dense films and bulk glasses of oxides and oxynitrides, this method's mean error, and its root-mean-square error in a change, were: density 1% low and 5% (45 cases); Young's modulus 18% low and 21% (29 cases); index 1% high and 3% (34 cases); dielectric constant κ 3% low and 37% (76 cases); Tauc gap 13% low and 23% (31 cases, and 1 with no value). Over amorphous materials of all sorts, they were 1% high and 2% for 50 bond lengths, and 1% high and 13% for 53 coordination numbers. No formation energy or thermal conductivity was compared.", "properties": {"density": {"bar": "met", "least_change_taken_as_resolved": "12%"}, "Young's modulus": {"bar": "missed, with an error in a change of 21% (23% among films), against a bar of 11% and 64% for predicting no change", "least_change_taken_as_resolved": "26%"}, "refractive index": {"bar": "missed, with an error in a change of 4.1% among films, against a bar of 3.5% and 19% for predicting no change", "least_change_taken_as_resolved": "7%"}, "dielectric constant κ": {"bar": "missed, with an error in a change of 37% (45% among films), against a bar of 15% and 90% for predicting no change", "least_change_taken_as_resolved": "45%"}, "Tauc gap": {"bar": "missed, with an error in a change of 23%, against a bar of 9% and 39% for predicting no change", "least_change_taken_as_resolved": "26%"}, "mean bond length": {"bar": "missed, with an error in a change of 2.7% among films, against a bar of 2% and 22% for predicting no change", "least_change_taken_as_resolved": "4%"}, "mean coordination number": {"bar": "missed, with an error in a change of 13% (15% among films), against a bar of 10% and 69% for predicting no change", "least_change_taken_as_resolved": "17%"}}}, "atoms_in_the_cell": {"Al": 2, "Ge": 6, "O": 67, "Si": 26}, "density_g_per_cm3": 2.686, "youngs_modulus_gpa": 79.074, "mean_coordination": 4.059, "mean_bond_length_angstrom": 1.656, "formation_energy_ev_per_atom": -2.753, "static_dielectric_constant": 4.576, "refractive_index": 1.53, "tauc_gap_ev": 6.008, "bulk_modulus_gpa": 51.839, "shear_modulus_gpa": 31.737, "electronic_dielectric_constant": 2.314, "hse06_gap_between_levels_at_gamma_ev": 6.249, "failures": [], "structure_from_the_learned_potential": {"cubic_cell_side_angstrom": 11.283, "positions_angstrom": {"Al": [[5.235, 2.712, 3.729], [9.927, 2.358, 7.491]], "Ge": [[3.166, 2.288, 9.905], [10.48, 3.949, 9.87], [1.037, 0.674, 6.339], [2.131, 10.769, 10.269], [7.988, 1.271, 1.742], [7.951, 1.964, 10.057]], "O": [[8.98, 4.419, 10.755], [9.726, 9.525, 9.054], [4.035, 6.083, 6.277], [11.247, 3.438, 8.082], [9.189, 4.42, 4.34], [8.652, 3.202, 6.66], [6.888, 3.7, 4.37], [3.918, 8.491, 8.318], [3.551, 7.588, 10.854], [9.515, 9.573, 1.828], [1.327, 5.937, 0.069], [11.079, 7.895, 10.582], [7.717, 5.672, 6.053], [5.322, 4.07, 7.382], [2.263, 10.005, 0.539], [8.485, 9.568, 4.221], [1.577, 10.297, 6.724], [0.288, 11.033, 2.43], [8.534, 2.278, 3.032], [8.61, 7.531, 7.717], [2.369, 3.641, 9.082], [2.523, 9.983, 3.213], [1.793, 4.836, 6.714], [5.783, 0.225, 11.257], [0.458, 9.373, 4.595], [10.902, 5.591, 9.348], [8.408, 6.831, 0.421], [7.953, 4.732, 1.941], [10.985, 10.489, 11.174], [6.902, 8.218, 5.842], [4.099, 2.35, 0.121], [5.8, 1.967, 2.184], [7.258, 8.361, 2.252], [2.385, 5.74, 4.253], [1.769, 7.098, 9.018], [4.384, 1.951, 8.715], [3.664, 10.789, 9.479], [0.293, 3.531, 11.198], [6.239, 1.55, 7.027], [10.459, 5.335, 1.46], [6.002, 10.041, 8.929], [4.808, 1.488, 4.893], [6.531, 10.836, 5.338], [1.091, 9.81, 9.267], [10.873, 8.513, 6.92], [10.675, 0.967, 6.825], [7.185, 9.171, 11.054], [5.812, 6.973, 0.621], [1.26, 0.659, 4.609], [4.043, 5.884, 8.92], [9.515, 2.403, 9.289], [7.352, 11.026, 2.3], [4.267, 8.788, 1.734], [6.155, 6.59, 7.798], [1.684, 4.399, 2.12], [3.964, 0.238, 1.771], [1.83, 7.557, 6.07], [3.633, 6.184, 1.929], [6.825, 2.931, 9.17], [9.579, 0.87, 1.104], [8.608, 9.985, 6.771], [7.515, 2.307, 0.406], [4.064, 3.915, 3.321], [1.809, 1.209, 10.209], [4.479, 10.81, 6.906], [7.928, 0.226, 9.854], [1.92, 2.1, 6.932]], "Si": [[8.179, 3.816, 3.225], [5.684, 2.643, 8.074], [0.636, 4.77, 0.957], [2.993, 5.034, 2.911], [4.951, 1.231, 0.979], [10.421, 10.818, 1.348], [3.283, 10.068, 1.801], [9.47, 8.901, 7.6], [7.595, 9.667, 5.555], [5.442, 0.536, 6.019], [8.959, 5.358, 0.799], [4.489, 10.019, 8.333], [3.352, 7.302, 9.286], [7.17, 7.835, 0.718], [1.573, 3.529, 7.657], [6.696, 10.532, 10.307], [0.637, 6.62, 10.06], [10.997, 9.39, 10.015], [7.356, 7.027, 6.844], [8.123, 4.223, 5.568], [0.916, 8.911, 6.093], [8.136, 9.641, 2.663], [4.887, 5.623, 7.574], [2.471, 6.067, 5.829], [4.276, 7.334, 0.998], [1.118, 10.583, 3.728]]}}, "structure_relaxed_by_dft": {"cubic_cell_side_angstrom": 11.232, "positions_angstrom": {"Al": [[5.252, 2.714, 3.733], [9.915, 2.298, 7.463]], "Ge": [[3.167, 2.289, 9.883], [10.452, 3.897, 9.809], [1.104, 0.664, 6.331], [2.093, 10.733, 10.235], [7.857, 1.274, 1.742], [7.917, 2.002, 10.014]], "O": [[8.939, 4.329, 10.705], [9.643, 9.516, 9.051], [4.025, 6.093, 6.26], [11.227, 3.404, 8.038], [9.175, 4.408, 4.331], [8.648, 3.128, 6.615], [6.879, 3.656, 4.354], [3.864, 8.45, 8.24], [3.488, 7.606, 10.791], [9.475, 9.531, 1.809], [1.322, 5.899, 0.047], [11.017, 7.873, 10.549], [7.68, 5.606, 6.072], [5.246, 4.042, 7.329], [2.245, 9.973, 0.554], [8.442, 9.464, 4.21], [1.65, 10.234, 6.691], [0.221, 11.078, 2.448], [8.549, 2.267, 2.991], [8.587, 7.49, 7.711], [2.391, 3.651, 9.057], [2.459, 9.927, 3.2], [1.801, 4.816, 6.675], [5.741, 0.193, 11.225], [0.397, 9.393, 4.603], [10.809, 5.563, 9.309], [8.373, 6.777, 0.357], [7.914, 4.72, 1.935], [10.973, 10.478, 11.136], [6.858, 8.15, 5.851], [4.088, 2.357, 0.163], [5.832, 1.922, 2.204], [7.234, 8.285, 2.212], [2.404, 5.706, 4.216], [1.719, 7.072, 8.943], [4.414, 1.925, 8.729], [3.633, 10.736, 9.452], [0.32, 3.48, 11.138], [6.224, 1.539, 6.991], [10.416, 5.291, 1.432], [5.951, 9.966, 8.875], [4.781, 1.496, 4.87], [6.479, 10.76, 5.304], [1.069, 9.777, 9.208], [10.836, 8.511, 6.94], [10.686, 0.912, 6.821], [7.194, 9.146, 10.981], [5.773, 6.96, 0.537], [1.294, 0.697, 4.598], [3.995, 5.856, 8.901], [9.505, 2.353, 9.249], [7.297, 10.952, 2.336], [4.256, 8.757, 1.734], [6.136, 6.535, 7.824], [1.699, 4.355, 2.1], [3.944, 0.251, 1.812], [1.797, 7.521, 6.006], [3.628, 6.156, 1.887], [6.844, 2.995, 9.078], [9.421, 0.847, 1.018], [8.549, 9.945, 6.751], [7.396, 2.318, 0.393], [4.099, 3.904, 3.273], [1.793, 1.228, 10.168], [4.432, 10.783, 6.872], [7.841, 0.271, 9.744], [1.99, 2.084, 6.931]], "Si": [[8.181, 3.797, 3.207], [5.674, 2.639, 8.034], [0.649, 4.724, 0.94], [3.006, 5.004, 2.873], [4.933, 1.219, 0.992], [10.34, 10.812, 1.333], [3.261, 10.029, 1.814], [9.419, 8.88, 7.595], [7.545, 9.596, 5.535], [5.412, 0.533, 5.986], [8.915, 5.31, 0.768], [4.436, 9.975, 8.285], [3.297, 7.282, 9.229], [7.148, 7.793, 0.666], [1.605, 3.517, 7.629], [6.661, 10.491, 10.234], [0.603, 6.593, 10.004], [10.933, 9.37, 9.982], [7.328, 6.969, 6.858], [8.109, 4.177, 5.557], [0.912, 8.887, 6.073], [8.098, 9.568, 2.65], [4.851, 5.598, 7.562], [2.467, 6.049, 5.788], [4.249, 7.321, 0.962], [1.076, 10.58, 3.714]]}}, "run_times": ["melt and quench on the learned potential PET-MAD-S 1.6 (with VASP's single points, to correct its pressure), 6 runs (101 to 102 atoms): 7,217 to 15,304 s each on 4 vCPUs (AMD EPYC).", "r²SCAN+rVV10 relaxation in VASP, 6 runs (101 to 102 atoms): 653 to 1,237 s each on 16 vCPUs (AMD EPYC, Intel Xeon).", "r²SCAN response to a field in VASP, 4 runs (101 atoms): 1,212 to 2,055 s each on 16 vCPUs (AMD EPYC, Intel Xeon).", "r²SCAN+rVV10 force constants in VASP, 4 runs (101 atoms): 1,040 to 1,743 s each on 16 vCPUs (AMD EPYC, Intel Xeon).", "r²SCAN+rVV10 elastic constants in VASP, 6 runs (101 to 102 atoms): 1,796 to 2,832 s each on 16 vCPUs (AMD EPYC).", "HSE06 levels in VASP, 4 runs (101 atoms): 211 to 394 s each on 16 vCPUs (AMD EPYC, Intel Xeon).", "r²SCAN optical spectrum in VASP, 4 runs (101 atoms): 497 to 812 s each on 16 vCPUs (AMD EPYC).", "r²SCAN response to a field in VASP (again, by damped steps, as the Born charges had missed their sum rule) (101 atoms): 4,266 s on 16 vCPUs (AMD EPYC)."]}